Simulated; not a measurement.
{"formula": "HfTi5N5", "space_group": "C2/m", "property": "optical response and colour of a metal", "method": {"name": "r²SCAN", "program": "dft", "known_error": "In our tests on 21 metals, its reflectance near 633 nm missed the measured one by 4 percentage points in the median, but by 19 to 28 in copper, TiN and AuAl₂, and in an earlier test by 38 in VN."}, "notes": ["The spectrum is that of independent particles, without local fields or spin–orbit coupling. The free electrons' damping isn't calculated, but taken as 0.1 eV. The transitions between bands are smeared by 0.1 eV, and their lifetimes, which would smooth peaks and dips, are left out.", "A reflectance is a flat surface's at normal incidence, and the colour is that of its mirror reflection in daylight. They and ε are means over polarisations. The film is free-standing and has that mean ε, and the sunlight is AM1.5G. The sphere is far smaller than the wavelength, and a value for a range is a mean over photon energy.", "The lowest plasmon is taken as the first energy at which ε₁ rises through zero with an ε₂ under 2, or under 5 if that zero is sharp. The strongest peak of energy loss can lie far higher. Over 8 eV ε₁ often grazes zero, so the plasmon can be many eV wide, and another zero could have counted. Its energy hasn't been tested against measurement."], "values": {"unscreened_plasma_energy_of_free_electrons_eV": 3.69, "least_unscreened_plasma_energy_over_polarisations_eV": 3.02, "polarisation_of_plasmon_and_onset": "in the direction in which the crystal conducts best", "lowest_plasmon_eV": 12.5, "interband_onset_eV": null, "reflectance_percent": {"450 nm": 57, "550 nm": 63, "633 nm": 65, "650 nm": 66}, "permittivity_at_633_nm": {"ε1": -10, "ε2": 18}, "interband_ε2": {"0.5 eV": 78, "0.75 eV": 41, "1 eV": 36, "1.25 eV": 39, "1.5 eV": 32, "2 eV": 17, "3 eV": 6.1, "5 eV": 6.6}, "plasmonic_quality_−ε1/ε2_at_633_nm": 0.57, "colour_CIELAB": {"L*": 83, "a*": 0, "b*": 6, "C*": 6}, "sunlight_absorbed_by_an_opaque_piece_percent": 36, "daylight_through_a_10_nm_film_percent": 29, "width_of_hyperbolic_range_eV": 0.0, "absorption_of_a_small_sphere_in_water_um2_per_um3": {"400 to 700 nm": 25, "700 to 1350 nm": 4.2}, "mean_interband_ε2_from_800_to_2500_nm": 42}, "structure": {"cell": {"a": 9.59, "b": 4.314, "c": 6.043, "beta": 108.58}, "sites": [["Hf", "2a", 0, 0, 0], ["Ti", "2c", 0, 0, 0.5], ["Ti", "4i", 0.3232, 0, 0.6661], ["Ti", "4i", 0.3276, 0, 0.1605], ["N", "2b", 0, 0.5, 0], ["N", "4i", 0.1683, 0, 0.8297], ["N", "4i", 0.1685, 0, 0.3399]], "relaxed_in": "r²SCAN", "starting_structure": "a calculated one from the Alexandria database"}, "ground_state": {"method": "r²SCAN", "program": "dft", "energy_above_hull_meV_per_atom": 36, "magnetic_order": "none"}, "notes_on_the_results": {"notes": ["The DFT code found the electrons' ground state again for the spectrum, with its own PAW datasets, at the structure that an earlier build had relaxed. The spectrum's ε₁ includes, at each photon energy, the part from the empty bands above those that are summed, and from the atoms' cores where their datasets allow that.", "The free electrons' plasma energy is 3.69 eV (4.0 at 4° from c, 3.9 along b and 3.0 nearly perpendicular to the bc plane). The plasmon is given for light polarised in the direction in which the crystal conducts best. That polarisation's ε₁ first rises through zero at 3.48 eV, but with an ε₂ of 4.6 that is too damped to count as a plasmon. With such a loss a zero counts only if its width is under a fifth of its energy, and this one's width is 1.51 eV. The lowest zero that is sharp, or has little loss, is the plasmon at 12.50 eV.", "Up to 8 eV, the mean ε₂ of the transitions between bands has a local peak of 7.8 at 6.0 eV. For light polarised in the direction in which the crystal conducts best, the ε₂ of the transitions between bands is already over 1 at 0.3 eV, the lowest energy that is looked at, so no onset is given. A clear window, in which it stays under 1 just above the plasmon, is looked for only where the plasmon lies under 5 eV.", "At 633 nm, depending on the polarisation, the reflectance runs from 62 to 67%, a contrast of 5 points.", "Between 0.5 and 5 eV, a small sphere of it in water absorbs with its most prominent peak at 3.20 eV, where its cross-section for each volume is 64 μm² per μm³ and ε is −3.2 + 4.7i for the polarisation that absorbs most. The sphere's plasmon needs ε₁ near −3.5 and a small ε₂.", "From 3.35 eV to 3.76 eV, ε₁ is negative for one polarisation and positive for another, and that is the widest of several such stretches. But to count as hyperbolic it has to be larger in size than ε₂ in both, and no such range is 0.05 eV wide. Within that stretch it comes nearest at 3.48 eV, where ε is −0.63 + 4.5i at 31° from a and 0.71 + 5.1i at 50° from c."]}, "run_times": {"this_property": ["r²SCAN single point with independent-particle optics (11 atoms, 480 k-points, 71 empty bands, k·p interpolation between 240 of the k-points): 2.3 min on 16 vCPUs (Intel Xeon)."]}}